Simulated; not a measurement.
{"formula": "MgCd2S3", "space_group": "Imm2", "property": "lattice thermal conductivity", "of": {"temperature_K": 600}, "method": {"name": "the phonons' Boltzmann equation with three-phonon, four-phonon and isotope scattering, and wave-like tunnelling between branches, on forces from r²SCAN", "program": "The DFT code, phono3py 4.13 and FourPhonon 1.3, with our own scripts for the force constants", "known_error": "In our tests near 300 K, some in PBEsol, crystals that were too anharmonic for this method or had imaginary modes came out at 0.3 to 4 times the measured value."}, "notes": ["Mg and Cd are ordered here on sites with like surroundings, over which a real sample may mix them at random. The conductivity is the ordered model's. Scattering by disorder is left out, so the disordered alloy's may be several times lower, above all where it mixes unlike masses.", "An element's sites are numbered in the order in which the structure lists them.", "Wavevectors q are in the reciprocal axes of the conventional cell. After ≡ comes the shortest equivalent one.", "The remaining notes are on the crystal's structure and ground state.", "The gap in r²SCAN is typically 20 to 30% too narrow, by our tests."], "caution": "Some of these results are doubtful; see the notes after them.", "values": {"conductivity_W_per_m_K": null}, "structure": {"cell": {"a": 4.107, "b": 12.308, "c": 5.796}, "sites": [["Mg", "2a", 0, 0, 0], ["Cd", "4d", 0, 0.3347, 0.0031], ["S", "2b", 0, 0.5, 0.2676], ["S", "4d", 0, 0.162, 0.2444]], "relaxed_in": "r²SCAN", "starting_structure": "a calculated one from the Alexandria database"}, "ground_state": {"method": "r²SCAN", "program": "dft", "energy_above_hull_meV_per_atom": 12, "magnetic_order": "none"}, "notes_on_the_results": {"notes": ["The conductivity isn't settled, since in displacements as large as thermal motion's at 600 K the cubic forces are 32.0% of the harmonic ones, and we trust force constants of the lattice at rest only up to 30%. Its phonons' widths are on average 3.2% of their frequencies. The fitted force constants give no imaginary phonon.", "The solution itself came to 3.77 W/(m K), as a mean over directions. That and the figures below may be far off, and count as no values. In our tests, crystals that were too anharmonic mostly came out at 0.4 to 0.9 times their measured conductivities, but CuI at 4 times. The force constants were fitted to the forces in 244 randomly displaced supercells, with Born charges found by perturbation theory with r²SCAN.", "By direction, the solution came to 4.61 W/(m K) along a, 3.07 along b and 3.63 along c.", "The heat capacity is 1.66 MJ/(m³ K). In displacements as large as classical thermal motion's, the cubic forces are 32% of the harmonic ones. The strongest bonds set that figure, which says little of a loosely held atom. Over all the modes, most of which carry little heat, the phonons' widths are on average 3.2% of their frequencies, and would be 2.1% without four-phonon scattering. Four-phonon collisions make 29% of the scattering of those that carry the heat.", "Half of the heat is carried by phonons below 35 cm⁻¹, and nine tenths below 105, in a spectrum that reaches 375 and whose widest gap runs from 297 to 325. Half is carried by free paths of over 65 nm, in modes that hold 0.69% of the heat capacity. Half is carried by phonons that are faster than 2.3 km/s, and half by those that live longer than 27 ps. These medians follow whichever modes still carry the heat, so more scattering can raise them.", "By frequency, in steps of 20 cm⁻¹ from zero, the shares of the heat are 18, 43, 21, 5, 3, 3 and 3%, with 5% above 140. By branch, counted from the lowest at each wavevector, the first 6 carry 25, 31, 23, 5, 3 and 1%, and the other 12 together 11%.", "These are the 8 modes with the largest shares of the heat on this mesh of 2,210 wavevectors, each with its number of equivalent wavevectors, its frequency, speed and lifetime, and their joint share: branch 3 at q = (0, 0, 1/13), ×2, 19 cm⁻¹, 4.3 km/s, 140 ps, 3.1%; branch 3 at q = (1/17, 0, 0), ×2, 22 cm⁻¹, 4.5 km/s, 97 ps, 2.6%; branch 3 at q = (0, 1/5, 0), ×2, 25 cm⁻¹, 4.5 km/s, 81 ps, 2.5%; branch 2 at q = (0, 0, 1/13), ×2, 12 cm⁻¹, 2.5 km/s, 340 ps, 2.5%; branch 3 at q = (1/17, 0, 1/13), ×4, 32 cm⁻¹, 4.7 km/s, 50 ps, 2.4%; branch 3 at q = (1/17, 1/5, 1/13), ×8, 38 cm⁻¹, 4.2 km/s, 32 ps, 2.3%; branch 3 at q = (1/17, 1/5, 0), ×4, 31 cm⁻¹, 4.1 km/s, 47 ps, 1.9%; branch 3 at q = (0, 1/5, 1/13), ×4, 36 cm⁻¹, 4.8 km/s, 35 ps, 1.9%. The modes nearest Γ also stand for the longer waves that the mesh misses, so their shares, and those of the lowest frequencies, depend on the mesh. The four-phonon rates are sampled at random, so the lifetime and share of a mode that is scattered mostly that way can be far off.", "It would be 45% higher without four-phonon scattering, 1% higher with one isotope of each element, and 1% lower by relaxation times, which treat every collision as resisting the flow. Tunnelling between modes gives 3% of it, or 0.13 W/(m K), which is left out of the shares of the heat above. Our own correction for the longest sound waves, which phono3py's mesh samples poorly, gives 12% of the conductivity. In grains of 100 nm, whose walls scatter every phonon, it is 2.25 W/(m K), or 60% as much. Of the heat in those grains, tunnelling aside, half is carried below 45 cm⁻¹ and nine tenths below 131, and the lowest three branches carry 68%. With the bulk crystal's tunnelling, the conductivity within such a grain is 3.07 W/(m K) along a, 1.75 along b and 1.91 along c. Tunnelling isn't calculated again for the mean values without four-phonon scattering, with one isotope of each element and in grains, but is held at 0.13 W/(m K).", "By the fitted force constants, the lowest optical mode at Γ is 54 cm⁻¹, moving the atoms mostly along a, with 87% of its kinetic energy on Cd and 13% on S (13% on S2); and the lowest mode of the waves that double the cell, at the zone-boundary point q = (0, 0, 1) ≡ (0, 1, 0), is 36 cm⁻¹, moving the atoms mostly along a, with 82% of its kinetic energy on Cd and 18% on S (18% on S2). Under 40 cm⁻¹ the fit can be off by tens of cm⁻¹, and can hide a weak instability.", "A separate calculation of its harmonic spectrum, by frozen waves, found no imaginary mode at its own wavevectors."]}, "run_times": {"this_property": ["Drawing of randomly displaced supercells: 1 s on 4 vCPUs (Intel Xeon).", "r²SCAN single point, 244 runs: from 9 s (18 atoms, 12 k-points) to 33 s (30 atoms, 12 k-points) on 4 vCPUs (AMD EPYC), summing to 86 min.", "r²SCAN single point, 4 runs: from 11 s (18 atoms, 48 k-points) to 22 s (30 atoms, 32 k-points) on 16 vCPUs (AMD EPYC), summing to 62 s.", "r²SCAN DFPT permittivity and Born charges with their ground state (6 atoms, 120 k-points, further k-points of its own for the field's response): 19 s on 16 vCPUs (AMD EPYC).", "phono3py and FourPhonon, phonon Boltzmann transport with three-phonon scattering and randomly sampled four-phonon processes, after a fit of force constants to given forces (6 atoms, 2,210 three-phonon q-points): 5.7 min on 16 vCPUs (AMD EPYC).", "Together these used 7.6 vCPU-hours."]}}